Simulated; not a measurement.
{"material": "CaSn₃ on 3C-SiC(001)", "family": "contacts to silicon carbide", "design": {"semiconductor": "3C-SiC", "face": "(001)", "contact": "CaSn3"}, "name": "CaSn₃ on 3C-SiC(001)", "semiconductor": "3C-SiC", "semiconductor_face": "(001)", "contact": "CaSn3", "contact_structure": "relaxed from COD 5910066", "contact_space_group": "Pm-3m", "spin": "none, so any magnetic order is left out", "terminating_element": null, "segregated_element": null, "method": "Periodic cells of alternating semiconductor and contact, each with two interfaces and its own orientation of the contact, which takes the strain. The learned potential PET-MAD chose each cell's endings and arrangement. Our DFT code then relaxed all but the semiconductor's middle in r²SCAN (PAW, 480 eV). A barrier joins r²SCAN's Fermi level to the bulk's HSE06 band edges through the electrostatic potential in that middle, with spin–orbit coupling in the valence edge. It and the interface energy are means of the cell's two interfaces. The interface energy is against the bulk semiconductor and the strained contact, whose strain energy is the learned potential's, at the chemical potentials given, which are in the middle of any range that is left free, and against the pure element for any added atoms. That with no reservoir has each cell at the potentials that favour it least, of those that the two crystals allow. A relaxation has settled once its forces are under 0.12 eV/Å and the next step promises under 0.03 eV, or once they are under 0.35 eV/Å and two steps have gained under 0.03 eV.", "check_against_measurements": {"summary": "This method failed its comparison with measurements on such contacts. Against 8 published barriers of cleanly laid or reacted contacts on bare 6H-SiC, it was 0.39 eV off (root mean square), and 0.18 eV too high on average. Seven more, on oxygen-covered 3C-SiC, were 0.71 eV too low. Over all 15, the difference between two contacts was 0.51 eV off, which is worse than the 0.41 eV of predicting none, and had the right sign in only 12 of 23 pairs that differ by 0.2 eV or more. Most compounds, and interface energies, are unchecked. The calculated gaps are 0.11 to 0.14 eV under the measured ones in Hara's thesis (Kyoto University). So these values are this method's, and aren't known to be a real contact's.", "properties": {}}, "notes": ["with one cell, the barrier is that of the arrangement found, and another search could give a different one", "every interface is clean and at 0 K; the search lets the outer 3 to 4 Å of each crystal mix, which for a reactive metal can take up most or all of the contact, as that may be only 11 Å thick", "the search is short and can miss the lowest arrangement, and the barriers have no image lowering or band bending", "the k-mesh is shifted to leave out the zone's centre, so states at a band's very edge aren't sampled; a negative barrier means that the Fermi level lies in the band, and its size is rough", "VASP supplied the band edges' small steps from the k-mesh to the true extrema, and the spin–orbit shift"], "electron_barrier_eV": 0.24, "hole_barrier_eV": 1.98, "hse06_band_gap_eV": 2.22, "interface_energy_J_per_m2": 1.65, "interface_energy_with_no_reservoir_J_per_m2": 2.15, "values_are": "means over the cells", "cells_without_a_result": 0, "barrier_standard_error_eV": 0.27, "barrier_standard_error_is": "from the 0.27 eV by which such a contact's cells usually scatter", "chemical_potentials_against_the_elements_eV": {"Si": -0.36, "C": -0.36, "Ca": -0.9, "Sn": -0.3}, "cells": [{"contact_face": "(100)", "contact_strains_percent": [2.7, 2.7], "area_angstrom2": 47.4, "formula": "C50Ca8Si55Sn20", "electron_barrier_eV": 0.24, "hole_barrier_eV": 1.98, "interface_energy_J_per_m2": 1.65, "k_mesh": [4, 4, 1], "largest_force_eV_per_angstrom": 0.06, "relaxation_settled": true, "thickest_mixed_layer_angstrom": 0.0, "contact_atoms": 28, "contact_atoms_over_3.6_angstrom_from_the_semiconductors": 20, "structure_from_the_learned_potential": {"lattice_angstrom": [[3.079, 6.157, 0.0], [-6.157, 3.079, 0.0], [-1.525, -1.537, 41.095]], "species": ["Sn", "Sn", "Ca", "Ca", "Ca", "Sn", "Sn", "Sn", "Si", "Si", "Si", "Si", "Si", "C", "C", "C", "C", "C", "Si", "Si", "Si", "Si", "Si", "C", "C", "C", "C", "C", "Si", "Si", "Si", "Si", "Si", "C", "C", "C", "C", "C", "Si", "Si", "Si", "Si", "Si", "C", "C", "C", "C", "C", "Si", "Si", "Si", "Si", "Si", "C", "C", "C", "C", "C", "Si", "Si", "Si", "Si", "Si", "C", "C", "C", "C", "C", "Si", "Si", "Si", "Si", "Si", "C", "C", "C", "C", "C", "Si", "Si", "Si", "Si", "Si", "C", "C", "C", "C", "C", "Si", "Si", "Si", "Si", "Si", "C", "C", "C", "C", "C", "Si", "Si", "Si", "Si", "Si", "C", "C", "C", "C", "C", "Si", "Si", "Si", "Si", "Si", "Sn", "Sn", "Sn", "Ca", "Ca", "Ca", "Sn", "Sn", "Sn", "Sn", "Sn", "Sn", "Ca", "Sn", "Ca", "Sn", "Sn", "Sn", "Sn", "Sn"], "cartesian_positions_angstrom": [[-0.001, 3.061, -15.788], [-1.544, 7.673, -15.519], [-3.085, 4.597, -15.446], [1.535, 6.151, -15.191], [-0.002, 3.078, -12.683], [-2.802, 1.472, -12.447], [-3.364, 7.78, -12.443], [-3.078, 4.627, -12.266], [-1.542, 7.702, -10.454], [-1.228, 1.547, -10.299], [1.224, 4.618, -10.297], [-4.878, 4.616, -10.297], [-1.28, 4.631, -10.294], [-4.626, 3.048, -9.297], [-1.534, 6.198, -9.296], [1.538, 6.162, -9.255], [-1.518, 3.084, -9.238], [1.516, 3.082, -9.237], [-3.078, 3.08, -8.2], [-3.081, 6.164, -8.198], [-0.001, 6.199, -8.166], [-3.078, 9.203, -8.167], [-0.001, 3.083, -8.117], [-3.08, 4.622, -7.111], [-3.081, 1.562, -7.082], [-3.076, 7.683, -7.082], [-0.003, 4.645, -7.078], [0.001, 1.52, -7.078], [-4.612, 4.615, -5.993], [-1.546, 4.626, -5.993], [-1.54, 1.54, -5.985], [-1.539, 7.698, -5.986], [1.54, 4.621, -5.986], [-4.617, 3.08, -4.902], [1.539, 3.078, -4.906], [1.539, 6.159, -4.901], [-1.539, 3.084, -4.906], [-1.541, 6.159, -4.902], [0.0, 6.157, -3.81], [-3.079, 3.079, -3.81], [-3.079, 6.157, -3.81], [0.0, 0.0, -3.81], [0.0, 3.079, -3.81], [-3.079, 1.539, -2.721], [-3.079, 4.618, -2.721], [-3.079, 7.696, -2.721], [0.0, 1.539, -2.721], [0.0, 4.618, -2.721], [1.539, 4.618, -1.633], [-1.539, 1.539, -1.633], [-1.539, 4.618, -1.633], [-1.539, 7.696, -1.633], [-4.618, 4.618, -1.633], [1.539, 6.157, -0.544], [-1.539, 3.079, -0.544], [-1.539, 6.157, -0.544], [-4.618, 3.079, -0.544], [1.539, 3.079, -0.544], [-3.079, 6.157, 0.544], [0.0, 0.0, 0.544], [0.0, 3.079, 0.544], [0.0, 6.157, 0.544], [-3.079, 3.079, 0.544], [-3.079, 7.696, 1.633], [0.0, 1.539, 1.633], [0.0, 4.618, 1.633], [-3.079, 1.539, 1.633], [-3.079, 4.618, 1.633], [-1.539, 4.618, 2.721], [-1.539, 7.696, 2.721], [-4.618, 4.618, 2.721], [1.539, 4.618, 2.721], [-1.539, 1.539, 2.721], [-1.539, 6.157, 3.81], [-4.618, 3.079, 3.81], [1.539, 3.079, 3.81], [1.539, 6.157, 3.81], [-1.539, 3.079, 3.81], [0.001, 3.075, 4.896], [-0.001, 6.157, 4.896], [-3.078, 3.078, 4.897], [-3.078, 6.155, 4.899], [0.0, -0.004, 4.897], [0.001, 4.616, 5.986], [-3.079, 1.54, 5.99], [-0.0, 1.534, 5.989], [-3.081, 4.616, 5.994], [-3.076, 7.694, 5.994], [-1.539, 1.536, 7.073], [-1.536, 4.613, 7.072], [1.538, 4.615, 7.072], [-1.534, 7.699, 7.08], [-4.623, 4.608, 7.08], [-1.516, 6.155, 8.164], [1.516, 3.073, 8.164], [-1.557, 3.073, 8.168], [1.557, 6.156, 8.169], [-4.617, 3.075, 8.196], [-3.079, 6.151, 9.204], [0.038, 6.152, 9.254], [-0.038, 3.072, 9.254], [3.077, 6.15, 9.285], [-3.076, 3.075, 9.286], [-3.078, 7.669, 10.323], [-3.079, 4.633, 10.325], [0.0, 4.612, 10.343], [-0.037, 1.54, 10.383], [-3.041, 1.527, 10.383], [-1.531, 7.43, 11.378], [-4.625, 4.868, 11.382], [1.545, 4.29, 11.382], [-1.544, 4.93, 11.385], [-1.539, 1.534, 11.54], [-4.614, 3.066, 13.348], [1.477, 5.87, 13.525], [-1.462, 3.353, 13.525], [-3.092, 6.145, 13.772], [0.006, 4.61, 16.287], [-4.609, 3.063, 16.537], [-1.528, 1.524, 16.614], [-3.07, 6.144, 16.877], [0.743, 2.33, 18.774], [-2.244, 3.804, 18.773], [-0.693, 6.897, 18.779], [2.267, 5.392, 18.776], [-4.613, 3.069, 21.095], [-3.067, 6.14, 21.051], [0.006, 4.6, 21.093], [-1.534, 1.519, 21.138], [0.812, 2.356, 23.416], [-2.271, 3.882, 23.411], [-0.774, 6.866, 23.409], [2.295, 5.311, 23.41]]}, "structure_relaxed_in_r2scan": {"lattice_angstrom": [[3.079, 6.157, 0.0], [-6.157, 3.079, 0.0], [-1.606, -1.217, 41.656]], "species": ["Sn", "Sn", "Ca", "Ca", "Ca", "Sn", "Sn", "Sn", "Si", "Si", "Si", "Si", "Si", "C", "C", "C", "C", "C", "Si", "Si", "Si", "Si", "Si", "C", "C", "C", "C", "C", "Si", "Si", "Si", "Si", "Si", "C", "C", "C", "C", "C", "Si", "Si", "Si", "Si", "Si", "C", "C", "C", "C", "C", "Si", "Si", "Si", "Si", "Si", "C", "C", "C", "C", "C", "Si", "Si", "Si", "Si", "Si", "C", "C", "C", "C", "C", "Si", "Si", "Si", "Si", "Si", "C", "C", "C", "C", "C", "Si", "Si", "Si", "Si", "Si", "C", "C", "C", "C", "C", "Si", "Si", "Si", "Si", "Si", "C", "C", "C", "C", "C", "Si", "Si", "Si", "Si", "Si", "C", "C", "C", "C", "C", "Si", "Si", "Si", "Si", "Si", "Sn", "Sn", "Sn", "Ca", "Ca", "Ca", "Sn", "Sn", "Sn", "Sn", "Sn", "Sn", "Ca", "Sn", "Ca", "Sn", "Sn", "Sn", "Sn", "Sn"], "cartesian_positions_angstrom": [[0.066, 2.828, -15.687], [-1.668, 7.342, -15.492], [-3.044, 4.202, -15.46], [1.466, 6.032, -15.134], [0.002, 3.057, -12.658], [-2.765, 1.445, -12.439], [-3.374, 7.742, -12.417], [-3.082, 4.622, -12.293], [-1.527, 7.694, -10.461], [-1.216, 1.551, -10.307], [1.213, 4.596, -10.305], [-4.867, 4.612, -10.291], [-1.294, 4.611, -10.294], [-4.619, 3.038, -9.285], [-1.535, 6.187, -9.289], [1.539, 6.152, -9.266], [-1.518, 3.072, -9.219], [1.52, 3.076, -9.22], [-3.076, 3.073, -8.192], [-3.079, 6.158, -8.193], [0.0, 6.197, -8.171], [-3.077, 9.19, -8.172], [-0.0, 3.076, -8.112], [-3.079, 4.615, -7.1], [-3.08, 1.552, -7.073], [-3.076, 7.678, -7.073], [-0.001, 4.64, -7.074], [-0.0, 1.51, -7.074], [-4.613, 4.611, -5.994], [-1.545, 4.624, -5.994], [-1.54, 1.535, -5.985], [-1.539, 7.695, -5.986], [1.54, 4.62, -5.986], [-4.616, 3.076, -4.898], [1.538, 3.075, -4.902], [1.54, 6.155, -4.895], [-1.538, 3.081, -4.903], [-1.541, 6.156, -4.897], [0.0, 6.157, -3.81], [-3.079, 3.079, -3.81], [-3.079, 6.157, -3.81], [0.0, 0.0, -3.81], [0.0, 3.079, -3.81], [-3.079, 1.539, -2.721], [-3.079, 4.618, -2.721], [-3.079, 7.696, -2.721], [0.0, 1.539, -2.721], [0.0, 4.618, -2.721], [1.539, 4.618, -1.633], [-1.539, 1.539, -1.633], [-1.539, 4.618, -1.633], [-1.539, 7.696, -1.633], [-4.618, 4.618, -1.633], [1.539, 6.157, -0.544], [-1.539, 3.079, -0.544], [-1.539, 6.157, -0.544], [-4.618, 3.079, -0.544], [1.539, 3.079, -0.544], [-3.079, 6.157, 0.544], [0.0, 0.0, 0.544], [0.0, 3.079, 0.544], [0.0, 6.157, 0.544], [-3.079, 3.079, 0.544], [-3.079, 7.696, 1.633], [0.0, 1.539, 1.633], [0.0, 4.618, 1.633], [-3.079, 1.539, 1.633], [-3.079, 4.618, 1.633], [-1.539, 4.618, 2.721], [-1.539, 7.696, 2.721], [-4.618, 4.618, 2.721], [1.539, 4.618, 2.721], [-1.539, 1.539, 2.721], [-1.539, 6.157, 3.81], [-4.618, 3.079, 3.81], [1.539, 3.079, 3.81], [1.539, 6.157, 3.81], [-1.539, 3.079, 3.81], [0.001, 3.077, 4.899], [-0.002, 6.16, 4.899], [-3.078, 3.079, 4.9], [-3.079, 6.156, 4.902], [-0.0, -0.0, 4.9], [0.0, 4.618, 5.985], [-3.079, 1.542, 5.99], [0.001, 1.537, 5.989], [-3.081, 4.617, 5.995], [-3.077, 7.695, 5.993], [-1.539, 1.539, 7.076], [-1.535, 4.618, 7.077], [1.536, 4.618, 7.078], [-1.535, 7.702, 7.086], [-4.624, 4.614, 7.087], [-1.512, 6.158, 8.167], [1.513, 3.078, 8.169], [-1.557, 3.077, 8.164], [1.555, 6.159, 8.166], [-4.617, 3.08, 8.194], [-3.077, 6.157, 9.205], [0.043, 6.157, 9.265], [-0.046, 3.079, 9.264], [3.075, 6.158, 9.286], [-3.075, 3.081, 9.287], [-3.08, 7.676, 10.31], [-3.075, 4.638, 10.316], [-0.001, 4.617, 10.362], [-0.036, 1.545, 10.38], [-3.044, 1.536, 10.38], [-1.541, 7.452, 11.385], [-4.618, 4.865, 11.386], [1.557, 4.297, 11.397], [-1.555, 4.942, 11.406], [-1.54, 1.544, 11.556], [-4.626, 3.08, 13.387], [1.461, 5.859, 13.512], [-1.49, 3.384, 13.546], [-3.091, 6.169, 13.746], [0.061, 4.741, 16.236], [-4.547, 3.066, 16.561], [-1.424, 1.594, 16.598], [-3.02, 6.16, 16.775], [0.844, 2.37, 18.798], [-2.203, 3.76, 18.891], [-0.687, 6.992, 18.975], [2.4, 5.216, 18.912], [-4.675, 3.238, 21.358], [-3.041, 6.224, 21.381], [-0.0, 4.603, 21.356], [-1.608, 1.563, 21.364], [0.734, 2.332, 23.93], [-2.265, 3.731, 23.829], [-0.656, 6.95, 23.741], [2.377, 5.196, 23.842]]}}], "notes_on_the_results": {"notes": ["the search could add or remove atoms at the chemical potentials given, as if from a reservoir, and the interface energy includes what that gained; had the two crystals been their only source, with pure elements left over, the same cells would give 2.15 J/m², or less if those elements reacted in turn"]}, "run_times": ["structure search with the learned potential PET-MAD (133 atoms): 561 s on 16 vCPUs (AMD EPYC).", "r²SCAN relaxation in our DFT code (133 atoms): 169 s on 16 vCPUs (AMD EPYC).", "r²SCAN single point in our DFT code (133 atoms): 230 s on 16 vCPUs (AMD EPYC)."]}